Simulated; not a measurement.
{"formula": "La2RuPt3Ge4", "space_group": "P-4m2", "property": "Bader charges", "method": {"name": "r²SCAN, with Bader's analysis of the density", "program": "our DFT code", "known_error": "In our tests on over 100 crystals, our DFT code's and VASP's mean charges of an element differed by 0.01 e in the median, and by about 0.3 e at most, in perchlorates, where our DFT code's match a calculation with all the electrons."}, "notes": ["Sites are numbered by element in the order of the structure's list, and are given only where an element's atoms differ by 0.05 e or more.", "A Bader charge is not an oxidation state: in a salt it's usually smaller, and in an alloy it also counts how the atoms share the space.", "Our own script averages the atoms' charges, and gives any maximum of the density on a bond between two like atoms of a non-metal or metalloid to those atoms.", "Electrons between the atoms, as in an electride, count as an atom's unless the density has a maximum there.", "The values leave out spin–orbit coupling."], "values": {"mean_charges_e": {"La": 1.64, "Ru": -0.42, "Pt": -1.22, "Ge": 0.2}, "charges_of_unlike_sites_e": {"Pt1": -1.02, "Pt2": -1.32, "Ge1": 0.29, "Ge2": 0.28, "Ge3": 0.12}, "mean_basin_volumes_Å3": {"La": 20.7, "Ru": 19.3, "Pt": 22.8, "Ge": 15.5}}, "structure": {"cell": {"a": 4.31, "c": 10.292}, "sites": [["La", "2g", 0, 0.5, 0.2551], ["Ru", "1a", 0, 0, 0], ["Pt", "1b", 0.5, 0.5, 0], ["Pt", "2g", 0, 0.5, 0.6276], ["Ge", "1c", 0.5, 0.5, 0.5], ["Ge", "1d", 0, 0, 0.5], ["Ge", "2g", 0, 0.5, 0.8726]], "relaxed_in": "r²SCAN", "starting_structure": "a calculated one from the Alexandria database"}, "ground_state": {"method": "r²SCAN", "program": "our DFT code", "energy_above_hull_meV_per_atom": 0, "magnetic_order": "none"}, "run_times": {"this_property": ["Our DFT code, r²SCAN single point with Bader charges (10 atoms, 486 k-points): 58 s on 4 vCPUs (AMD EPYC)."]}}